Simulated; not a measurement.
{"formula": "AcMn2PaO8", "space_group": "I-4", "property": "electric field gradients and quadrupole couplings", "method": {"name": "r²SCAN+U (U = 1.7 eV on Mn)", "program": "dft", "known_error": "In our tests on 74 crystals, none a known magnet or with a U, 83 quadrupole couplings lay typically 10% from the measured ones, but small ones can be far off, and in four salts with nearly degenerate d orbitals Fe's Mössbauer splittings were mostly 1.6 to 3 times too large."}, "notes": ["The gradients are for atoms at rest. Vzz is the tensor's principal value of largest size. A coupling is the size of eQVzz/h, for the isotope's tabulated quadrupole moment Q (Stone, IAEA, INDC(NDS)-0833, 2021). A site's number counts its element's sites in the structure's order.", "Spin–orbit coupling is left out, which can move the gradients at and beside Pa. In our tests it moved some heavy elements' by next to nothing, and Bi's in Bi₂Se₃ by over half.", "We haven't compared a gradient at Ac with measurement, so the known error doesn't cover it.", "The gradients are those of the magnetic state, whose order, uneven filling of the orbitals or slight distortion can give a site a gradient or an asymmetry that the structure's symmetry forbids. Where it makes a site's atoms differ, the largest is given. An NQR line leaves out the hyperfine field of that order, which would split it.", "The remaining notes are on the crystal's structure and ground state.", "Few compounds of Pa have been made, so a missing competing phase is likelier than usual.", "In our tests on oxides, the gap in r²SCAN with a U missed measured ones by 0.5 eV on average, and was about as often too wide as too narrow.", "With spin–orbit coupling a gap in r²SCAN+U is usually too narrow, so it needn't be nearer the real one than the gap without.", "r²SCAN+U can choose the wrong magnetic order, or give one to a crystal that really has none."], "caution": "The crystal's structure or ground state is in some doubt; see the notes after the results.", "structure": {"cell": {"a": 5.223, "c": 11.815}, "sites": [["Mn", "2a", 0, 0, 0], ["Mn", "2c", 0, 0.5, 0.25], ["Ac", "2b", 0, 0, 0.5], ["Pa", "2d", 0, 0.5, 0.75], ["O", "8g", 0.1305, 0.2427, 0.9238], ["O", "8g", 0.1762, 0.7873, 0.3101]], "relaxed_in": "r²SCAN+U (U = 1.7 eV on Mn)", "starting_structure": "a calculated one from the Alexandria database"}, "values": {"sites": {"Mn1": {"Vzz_1e21_V_per_m2": 3.55, "asymmetry": 0.0, "Vzz_axis": "along c", "isotope": "55Mn", "quadrupole_coupling_size_MHz": 28.3, "highest_NQR_line_MHz": 8.5}, "Mn2": {"Vzz_1e21_V_per_m2": 1.13, "asymmetry": 0.0, "Vzz_axis": "along c", "isotope": "55Mn", "quadrupole_coupling_size_MHz": 9.0, "highest_NQR_line_MHz": 2.7}, "Ac": {"Vzz_1e21_V_per_m2": -15.6, "asymmetry": 0.0}, "Pa": {"Vzz_1e21_V_per_m2": null}, "O1": {"Vzz_1e21_V_per_m2": 8.45, "asymmetry": 0.03, "isotope": "17O", "quadrupole_coupling_size_MHz": 5.23, "highest_NQR_line_MHz": 1.57}, "O2": {"Vzz_1e21_V_per_m2": 5.18, "asymmetry": 0.69, "isotope": "17O", "quadrupole_coupling_size_MHz": 3.2, "highest_NQR_line_MHz": 0.893}}}, "ground_state": {"method": "r²SCAN+U", "program": "dft", "energy_above_hull_meV_per_atom": 203, "magnetic_order": "antiferromagnetic"}, "notes_on_the_results": {"notes": ["In 10²¹ V/m², Vzz comes out as +61.1 (asymmetry 0.00) at Pa. That isn't given as a value, since the f shell may be partly filled, and this calculation can't be relied on for which of its orbitals are filled.", "By Löwdin's projections, Mn1's d orbitals hold 5.04 electrons, and dxy + dx²−y² − (dxz + dyz)/2 − dz² is +0.02, with z along the axis of Vzz; Mn2's d orbitals hold 5.03 electrons, and dxy + dx²−y² − (dxz + dyz)/2 − dz² is −0.38, with z along the axis of Vzz. These counts move charge from anions to cations, so they compare only between sites with like neighbours, and to about 0.03 electron. A positive imbalance makes Vzz more positive, but uneven p orbitals, which aren't counted, often outweigh it.", "The remaining notes are on the crystal's structure and ground state.", "The electrons with a U may settle in several states, and this is the lowest that a search found in this cell."]}, "run_times": {"this_property": ["r²SCAN+U single point with electric field gradients (24 atoms, 128 k-points, spin-polarised): 93 s on 16 vCPUs (Intel Xeon).", "r²SCAN+U single point (24 atoms, 128 k-points, spin-polarised): 2.2 min on 16 vCPUs (Intel Xeon).", "Together these used 59 vCPU-minutes."]}}